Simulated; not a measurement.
{"formula": "CaP", "space_group": "P-62m", "property": "Seebeck coefficient against doping and temperature", "of": {"carriers": "holes"}, "method": {"name": "Boltzmann equation at a constant relaxation time, on HSE06's bands with spin–orbit coupling, as our own script fitted them to its levels and r²SCAN's", "program": "The DFT code and BoltzTraP2 26.3.1", "known_error": "In our tests on 16 doped crystals with gaps under 1 eV in r²SCAN, it missed 66 measured coefficients by 20 μV/K in the median, and nine in ten by under 70."}, "notes": ["BoltzTraP2 interpolated the bands from 213 k-points that symmetry leaves distinct, and misses further points near the edges by about 1 meV.", "Each mass is that of one parabolic band with as many holes and the same conductivity or Seebeck coefficient. Those are of the holes alone, and count the undoped crystal's own among them.", "The values without an axis are for grains of all orientations side by side.", "While one sign of carrier conducts, the coefficient depends on how the relaxation time changes with energy, and not on its length. The second set of values has scattering in proportion to the density of states, which in doped crystals missed measurements by more, nearly always falling short, and sometimes had the wrong sign.", "The highest power factor is sought among the dopings of 10¹⁷ to 10²¹ per cm³ that give the coefficient the carriers' own sign, and leave the Fermi level within 0.5 eV of the gap.", "Doping only moves the Fermi level in the static crystal's bands, which is crude at 10²¹ per cm³. Phonon drag and polarons are left out, and whether the crystal can be so doped or so heated isn't calculated."], "caution": "Some of these results are doubtful; see the notes after them.", "structure": {"cell": {"a": 7.638, "c": 5.724}, "sites": [["Ca", "3f", 0.3083, 0, 0], ["Ca", "3g", 0.6428, 0, 0.5], ["P", "2e", 0, 0, 0.3042], ["P", "4h", "1/3", "2/3", 0.2007]], "relaxed_in": "r²SCAN", "starting_structure": "a calculated one from the Materials Project"}, "values": {"net_doping_per_cm3": [1e+18, 1e+19, 1e+20, 1e+21], "seebeck_coefficient_microvolt_per_K": {"300 K": [447, 258, 106, 27], "600 K": [555, 358, 177, 54], "900 K": [523, 415, 226, 79]}, "seebeck_coefficient_with_scattering_by_density_of_states_microvolt_per_K": {"300 K": [362, 180, 64, 5], "600 K": [478, 285, 120, 15], "900 K": [490, 345, 163, 28]}, "seebeck_coefficient_by_axis_microvolt_per_K": {"a": {"300 K": [446, 257, 106, 26], "600 K": [554, 358, 177, 53], "900 K": [587, 415, 226, 76]}, "c": {"300 K": [449, 260, 106, 28], "600 K": [555, 359, 177, 56], "900 K": [454, 415, 227, 83]}}, "conductivity_over_relaxation_time_1e18_per_ohm_m_s": {"300 K": [0.054, 0.54, 5.0, 39], "600 K": [0.05, 0.5, 4.8, 38], "900 K": [0.052, 0.47, 4.5, 36]}, "conductivity_over_relaxation_time_by_axis_1e18_per_ohm_m_s": {"a": {"300 K": [0.044, 0.44, 4.1, 31], "600 K": [0.041, 0.41, 3.9, 30], "900 K": [0.04, 0.38, 3.7, 29]}, "c": {"300 K": [0.074, 0.73, 7.0, 54], "600 K": [0.069, 0.69, 6.7, 53], "900 K": [0.075, 0.65, 6.3, 51]}}, "undoped_seebeck_coefficient_microvolt_per_K": {"600 K": -240, "900 K": -159}, "undoped_seebeck_coefficient_with_scattering_by_density_of_states_microvolt_per_K": {"600 K": -73, "900 K": 43}, "undoped_seebeck_coefficient_by_axis_microvolt_per_K": {"a": {"600 K": 525, "900 K": 353}, "c": {"600 K": -537, "900 K": -379}}, "undoped_conductivity_over_relaxation_time_1e18_per_ohm_m_s": {"600 K": 0.00051, "900 K": 0.024}, "undoped_conductivity_over_relaxation_time_by_axis_1e18_per_ohm_m_s": {"a": {"600 K": 0.00021, "900 K": 0.011}, "c": {"600 K": 0.0011, "900 K": 0.05}}, "undoped_carriers_of_each_sign_per_cm3": {"600 K": 4000000000000000.0, "900 K": 2.2e+17}, "fermi_level_below_the_valence_band_top_eV": {"300 K": [-0.06, 0.0, 0.1, 0.39], "600 K": [-0.19, -0.07, 0.08, 0.38], "900 K": [-0.34, -0.17, 0.03, 0.36]}, "conductivity_mass_in_electron_masses": {"300 K": [0.52, 0.53, 0.56, 0.73], "600 K": [0.56, 0.56, 0.58, 0.75], "900 K": [0.6, 0.6, 0.62, 0.78]}, "seebeck_mass_in_electron_masses": {"300 K": [0.7, 0.73, 0.83, 0.89], "600 K": [0.8, 0.81, 0.84, 0.92], "900 K": [0.84, 0.85, 0.86, 0.92]}, "highest_power_factor_over_relaxation_time_1e10_W_per_m_K2_s": {"300 K": 5.7, "600 K": 16, "900 K": 28}, "doping_at_that_power_factor_per_cm3": {"300 K": 8e+19, "600 K": 2e+20, "900 K": 3e+20}, "seebeck_coefficient_at_that_power_factor_microvolt_per_K": {"300 K": 116, "600 K": 133, "900 K": 143}, "gap_of_these_bands_eV": 0.97}, "ground_state": {"method": "r²SCAN", "program": "dft", "energy_above_hull_meV_per_atom": 0, "magnetic_order": "none"}, "notes_on_the_results": {"notes": ["The bands are r²SCAN's, corrected by a fit to HSE06's own levels at 36 k-points. Near the edges the fit misses a point that is left out of it by about 4 meV, on average.", "The bands have a gap of 0.97 eV, against a gap of 0.59 eV in r²SCAN with spin–orbit coupling. HSE06 was made self-consistent on a thin k-mesh, which can widen a narrow gap by about 0.05 eV.", "Within 0.3 eV of their top, the valence bands have maxima at Γ (one valley) and at Γ (one valley, 0.04 eV lower).", "The undoped crystal's own electrons and holes change the coefficient by 10 μV/K or more up to 10¹⁸ per cm³ at 900 K, and the second set's often at heavier doping and lower temperature too. Those values hang on the gap, and on giving electrons and holes the same relaxation time.", "The undoped values hang on the gap, and the coefficient above all on the assumption that electrons and holes have the same relaxation time. At 900 K the two sets disagree even in its sign, so the bands alone don't settle it. At 600 K they hold only for a perfect crystal, since a real one's defects can outnumber so few carriers. At 300 K the gap is too wide for the sums to give them.", "The remaining notes are on the crystal's structure and ground state.", "At its size, the gap in r²SCAN is typically 20 to 40% too narrow, by our tests, and can be under half the real one."]}, "run_times": {"this_property": ["r²SCAN+SOC single point with band energies, 5 runs (12 atoms, 80 k-points): from 13 s (bands at 6 k-points) to 81 s (bands at 121 k-points) on 16 vCPUs (AMD EPYC), summing to 3.0 min.", "Gaussian-process model of a hybrid's correction to the bands, 3 runs: 2 s each on 4 vCPUs (AMD EPYC), summing to 6 s.", "HSE06+SOC single point with band energies, 2 runs (12 atoms, 3×3×3 k-mesh, light settings): 3.6 min (bands at 12 k-points) and 4.4 min (bands at 18 k-points) on 16 vCPUs (AMD EPYC).", "BoltzTraP2, band interpolation and Boltzmann transport (12 atoms, 16 bands, 213 irreducible k-points): 14 s on 4 vCPUs (AMD EPYC).", "BoltzTraP2, band interpolation and search for valleys (12 atoms, 16 bands, 213 irreducible k-points): 11 s on 4 vCPUs (AMD EPYC).", "Together these used 3.0 vCPU-hours."]}}